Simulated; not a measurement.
{"formula": "Ni3TeO6", "space_group": "R-3", "property": "electric field gradients and quadrupole couplings", "method": {"name": "r²SCAN+U (U = 2.4 eV on Ni)", "program": "our DFT code", "known_error": "In our tests on 74 crystals, none a known magnet or with a U, 83 quadrupole couplings lay typically 10% from the measured ones, but small ones can be far off, and in four salts with nearly degenerate d orbitals Fe's Mössbauer splittings were mostly 1.6 to 3 times too large."}, "notes": ["The gradients are for atoms at rest. Vzz is the tensor's principal value of largest size. A coupling is the size of eQVzz/h, for the isotope's tabulated quadrupole moment Q (Stone, IAEA, INDC(NDS)-0833, 2021). A site's number counts its element's sites in the structure's order.", "Spin–orbit coupling is left out, which can move the gradients at and beside Te. In our tests it moved some heavy elements' by next to nothing, and Bi's in Bi₂Se₃ by over half.", "The gradient at Ni is less sure than the known error says. In our repeats of gradients over 0.3 × 10²¹ V/m² that passed our other checks, our DFT code's and VASP's sizes differed by over a quarter at 17 of 48 sites of Ni and 12 of 44 of Ir, against 4% of all others.", "The gradients are those of the magnetic state, whose order, uneven filling of the orbitals or slight distortion can give a site a gradient or an asymmetry that the structure's symmetry forbids. Where it makes a site's atoms differ, the largest is given. An NQR line leaves out the hyperfine field of that order, which would split it.", "The remaining notes are on the crystal's structure and ground state.", "In our tests on oxides of divalent Mn or Ni, the gap in r²SCAN with a U was mostly too narrow, by up to 1.8 eV.", "r²SCAN+U can choose the wrong magnetic order, or give one to a crystal that really has none."], "caution": "Some of these results are doubtful; see the notes after them.", "values": {"sites": {"Ni": {"Vzz_1e21_V_per_m2": -2.23, "asymmetry": 0.92, "isotope": "61Ni", "quadrupole_coupling_size_MHz": 8.72, "highest_NQR_line_MHz": 4.94}, "Te1": {"Vzz_1e21_V_per_m2": -1.1, "asymmetry": 0.08}, "Te2": {"Vzz_1e21_V_per_m2": 0.32, "asymmetry": 0.1}, "O1": {"Vzz_1e21_V_per_m2": 9.25, "asymmetry": 0.26, "Vzz_axis": "towards a neighbouring Te", "isotope": "17O", "quadrupole_coupling_size_MHz": 5.72, "highest_NQR_line_MHz": 1.69}, "O2": {"Vzz_1e21_V_per_m2": 8.94, "asymmetry": 0.11, "Vzz_axis": "towards a neighbouring Te", "isotope": "17O", "quadrupole_coupling_size_MHz": 5.54, "highest_NQR_line_MHz": 1.66}}}, "structure": {"cell": {"a": 8.555, "c": 10.311}, "sites": [["Ni", "18f", 0.0446, 0.2644, 0.2088], ["Te", "3a", 0, 0, 0], ["Te", "3b", 0, 0, 0.5], ["O", "18f", 0.0259, 0.1882, 0.8837], ["O", "18f", 0.0302, 0.2026, 0.3989]], "relaxed_in": "r²SCAN+U (U = 2.4 eV on Ni)", "starting_structure": "a calculated one from the Alexandria database"}, "ground_state": {"method": "r²SCAN+U", "program": "our DFT code", "energy_above_hull_meV_per_atom": 39, "magnetic_order": "antiferromagnetic"}, "notes_on_the_results": {"notes": ["By Löwdin's projections, O1's p orbital along the axis of Vzz holds 1.55 electrons, and the two across it 1.81 each on average; O2's p orbital along the axis of Vzz holds 1.55 electrons, and the two across it 1.81 each on average. These counts move charge from anions to cations, so they compare only between sites with like neighbours, and to about 0.03 electron. In our tests such counts followed large changes of a gradient, but not always those of about 10%.", "Where the asymmetry is near 1, Vzz's sign and axis say little.", "The remaining notes are on the crystal's structure and ground state.", "The crystal lies 39 meV per atom above another structure of this formula, a measured one (COD 2211031) in space group R3."]}, "run_times": {"this_property": ["Our DFT code, r²SCAN+U single point with electric field gradients (20 atoms, 196 k-points, spin-polarised): 1.9 min on 16 vCPUs (AMD EPYC).", "Our DFT code, r²SCAN+U single point (20 atoms, 196 k-points, spin-polarised): 3.4 min on 16 vCPUs (AMD EPYC).", "Together these used 86 vCPU-minutes."]}}